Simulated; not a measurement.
{"formula": "Na2LiCeI6", "space_group": "R3", "property": "refractive index and optical absorption", "method": {"name": "r²SCAN+U by independent particles, moved to HSE06's gap, without excitons, local fields, phonons or spin–orbit coupling", "program": "dft", "known_error": "In our test on PbTe, whose gap spin–orbit coupling nearly closes, this method falsely made it a solar cell of 28% efficiency."}, "notes": ["Spin–orbit coupling, which is left out, splits a partly filled f shell, and may change the gap and this spectrum markedly.", "The onsets share the error of HSE06's gap. We have no test on such magnets, and in our tests on 44 magnetic insulators of 3d metals HSE06 missed the measured gap by 0.7 eV on average.", "Coordinates of k are in the reciprocal axes of the conventional cell.", "The remaining notes are on the crystal's structure and ground state.", "In our tests on UO₂, CeO₂ and CeF₃, the gap in r²SCAN+U was about 1 to 3 eV too narrow (against the measured gaps in Chen and Kaltsoyannis, J. Phys. Chem. C 126, 11426, 2022; Lukens et al., Chemical Science, 2023; and Itoh et al., Journal of Luminescence, 2009).", "With spin–orbit coupling a gap in r²SCAN+U is usually too narrow, so it needn't be nearer the real one than the gap without.", "r²SCAN+U can choose the wrong magnetic order, or give one to a crystal that really has none."], "caution": "Some of these results are doubtful; see the notes after them.", "values": {"refractive_index_at_long_wavelengths": 1.81, "electronic_permittivity": 3.28, "refractive_index_at_589_nm": 1.85, "birefringence_at_long_wavelengths": 0.004, "birefringence_at_589_nm": 0.005, "abbe_number": 32, "onset_of_direct_absorption_at_1_per_μm_eV": 4.82, "onset_above_band_gap_eV": 0.65, "onset_of_direct_absorption_at_10_per_μm_eV": 5.76, "direct_absorption_at_589_nm_per_μm": 0, "efficiency_of_an_ideal_solar_cell_0.5_μm_thick_by_direct_absorption_percent": 0.0}, "structure": {"cell": {"a": 7.891, "c": 21.553}, "sites": [["Na", "3a", 0, 0, 0], ["Na", "3a", 0, 0, 0.4969], ["Li", "3a", 0, 0, 0.1933], ["Ce", "3a", 0, 0, 0.6866], ["I", "9b", 0.0256, 0.6858, 0.2629], ["I", "9b", 0.0336, 0.3484, 0.7664]], "relaxed_in": "r²SCAN+U (U = 1 eV on Ce)", "starting_structure": "a calculated one from the Alexandria database"}, "ground_state": {"method": "r²SCAN+U", "program": "dft", "energy_above_hull_meV_per_atom": 24, "magnetic_order": "ferromagnetic", "kind_of_order_is_decided_in_this_method": false}, "notes_on_the_results": {"notes": ["Spin–orbit coupling takes much of r²SCAN+U's gap, so this spectrum, which lacks it, may be far from the real one.", "Every transition is moved up by 2.13 eV, which makes the least direct gap 4.23 eV, as in HSE06. The band gap in HSE06 is 4.17 eV, and without a phonon or the flip of a spin nothing is absorbed between the two.", "The transition across r²SCAN+U's least direct gap, at the zone-boundary point k = (0, 0, 1.5), is forbidden or nearly so: its Kane energy 2|p|²/m is under 0.01 eV. The first transition at that point whose mean Kane energy is 1 eV or more lies 2.09 eV higher.", "Direct absorption that is under 1 per μm, but can still matter in a thick piece, begins at the least direct gap of 4.23 eV.", "The polarisations' onsets lie close together: their spread, from where one reaches 1 per μm to where all do, is 0.02 eV.", "Up to 11 eV, the mean ε₂, smoothed by 0.1 eV, has peaks of 0.36 at 5.0 eV, 4.4 at 6.6 eV and 5.3 at 9.3 eV.", "The shift exceeds the gap that it corrects, so the strength of the absorption near the edge is uncertain. Where that absorption is strong, the index is uncertain too, even at long wavelengths. In a magnet one shift for all transitions is crude, and those within an ion's own shell, which colour many such crystals, are missing. If p, d or f levels of I form a band edge, spin–orbit coupling mixes them, which can brighten a weak or forbidden transition, though not one that parity forbids. r²SCAN+U misplaces the f levels of Ce, so the transitions from or to them are unreliable.", "The remaining notes are on the crystal's structure and ground state.", "The competing phase LiI in space group P6_3mc has its ions in tetrahedra, and isn't the usual form, which is rock salt.", "The magnetic order is undecided, since the lowest states are too close to rank with confidence. The spins lie 7.9 Å or more apart and hardly couple, so they would be paramagnetic at all but the lowest temperatures."]}, "run_times": {"this_property": ["HSE06 single point with band energies (10 atoms, 25 k-points, bands at 5 k-points, spin-polarised): 5.3 min on 16 vCPUs (Intel Xeon).", "r²SCAN+U single point with independent-particle optics, 2 runs (10 atoms, 100 k-points, spin-polarised): 67 s (1 k-point for the optics, 34 empty bands) and 7.5 min (78 empty bands, k·p interpolation between the k-points) on 16 vCPUs (Intel Xeon).", "Together these used 3.7 vCPU-hours."]}}